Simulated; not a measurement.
{"formula": "Y2Au2In3", "space_group": "C2/m", "property": "optical response and colour of a metal", "method": {"name": "r²SCAN", "program": "dft", "known_error": "In our tests on 21 metals, its reflectance near 633 nm missed the measured one by 4 percentage points in the median, but by 19 to 28 in copper, TiN and AuAl₂, and in an earlier test by 38 in VN."}, "notes": ["The spectrum is that of independent particles, without local fields or spin–orbit coupling. The free electrons' damping isn't calculated, but taken as 0.1 eV. The transitions between bands are smeared by 0.1 eV, and their lifetimes, which would smooth peaks and dips, are left out.", "A reflectance is a flat surface's at normal incidence, and the colour is that of its mirror reflection in daylight. They and ε are means over polarisations. The film is free-standing and has that mean ε, and the sunlight is AM1.5G. The sphere is far smaller than the wavelength, and a value for a range is a mean over photon energy.", "r²SCAN puts the filled d bands of Au too high, so any transitions from them begin too low, in a true metal by some tenths of an eV.", "The lowest plasmon is taken as the first energy at which ε₁ rises through zero with an ε₂ under 2, or under 5 if that zero is sharp. The strongest peak of energy loss can lie far higher. Over 8 eV ε₁ often grazes zero, so the plasmon can be many eV wide, and another zero could have counted. Its energy hasn't been tested against measurement."], "structure": {"cell": {"a": 10.883, "b": 4.379, "c": 7.423, "beta": 113.08}, "sites": [["Y", "4i", 0.3544, 0, 0.2075], ["Au", "4i", 0.3366, 0, 0.7848], ["In", "2a", 0, 0, 0], ["In", "4i", 0.1114, 0, 0.4351]], "relaxed_in": "r²SCAN", "starting_structure": "a calculated one from the Alexandria database"}, "values": {"unscreened_plasma_energy_of_free_electrons_eV": 4.02, "least_unscreened_plasma_energy_over_polarisations_eV": 3.41, "polarisation_of_plasmon_and_onset": "in the direction in which the crystal conducts best", "lowest_plasmon_eV": 11.96, "interband_onset_eV": null, "reflectance_percent": {"450 nm": 53, "550 nm": 58, "633 nm": 61, "650 nm": 61}, "permittivity_at_633_nm": {"ε1": -6.3, "ε2": 20}, "interband_ε2": {"0.5 eV": 61, "0.75 eV": 56, "1 eV": 47, "1.25 eV": 36, "1.5 eV": 28, "2 eV": 20, "3 eV": 12, "5 eV": 6.5}, "plasmonic_quality_−ε1/ε2_at_633_nm": 0.31, "colour_CIELAB": {"L*": 81, "a*": 0, "b*": 5, "C*": 5}, "sunlight_absorbed_by_an_opaque_piece_percent": 38, "daylight_through_a_10_nm_film_percent": 25, "width_of_hyperbolic_range_eV": 0.0, "absorption_of_a_small_sphere_in_water_um2_per_um3": {"400 to 700 nm": 18, "700 to 1350 nm": 4.5}, "mean_interband_ε2_from_800_to_2500_nm": 45}, "ground_state": {"method": "r²SCAN", "program": "dft", "energy_above_hull_meV_per_atom": 75, "magnetic_order": "none"}, "notes_on_the_results": {"notes": ["The free electrons' plasma energy is 4.02 eV (4.4 nearly perpendicular to the bc plane, 4.2 along b and 3.4 at 9° from c). The plasmon is given for light polarised in the direction in which the crystal conducts best. With the transitions between bands, the lowest plasmon lies at 11.96 eV, where that polarisation's ε₁ rises through zero and ε₂, with the free electrons' part, is 0.68.", "For light polarised in the direction in which the crystal conducts best, the ε₂ of the transitions between bands is already over 1 at 0.3 eV, the lowest energy that is looked at, so no onset is given. A clear window, in which it stays under 1 just above the plasmon, is looked for only where the plasmon lies under 5 eV.", "At 633 nm, depending on the polarisation, the reflectance runs from 58 to 64%, a contrast of 6 points.", "The absorption of a small sphere of it in water has no strong, clear peak between 0.5 and 5 eV, but rises to 76 μm² per μm³ by 5 eV. The sphere's plasmon needs ε₁ near −3.5 and a small ε₂.", "From 3.14 eV to 3.72 eV, ε₁ is negative for one polarisation and positive for another, and that is the widest of several such stretches. But to count as hyperbolic it has to be larger in size than ε₂ in both, and no such range is 0.05 eV wide. Within that stretch it comes nearest at 3.48 eV, where ε is −6.5 + 12i nearly perpendicular to the ab plane and 2.6 + 11i along b."]}, "run_times": {"this_property": ["r²SCAN single point with independent-particle optics (7 atoms, 400 k-points, 200-point k-mesh for the optics, 107 bands, k·p interpolation between the k-points): 1.8 min on 4 vCPUs (AMD EPYC)."]}}